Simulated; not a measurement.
{"formula": "YNbPt2Sn2", "space_group": "Pmn2_1", "property": "relaxed structure and formation energy", "method": {"name": "r²SCAN", "program": "dft", "known_error": "On alloys and other crystals with few anions or none in our tests, it missed measured formation enthalpies by 0.05 eV per atom and volumes by 1.5% on average. Its competing phases and elements may have used one too. Put on one zero, their energies agreed within 0.13 meV per atom in nine of ten, but about one magnetic run in fifty ended in another state."}, "notes": ["A learned potential took the relaxation's first steps, and DFT finished it. No distortion of lower symmetry was looked for, except any that an order of spins or orbitals brings, so the crystal may be unstable against one.", "The values with spin–orbit coupling rest on a further run, with no atom moved. All the others leave it out.", "The hull is built from a list of measured and predicted phases of these elements, in the same method. Most of those were relaxed by a learned potential and then loosely by DFT, which in a few left the potential's cell as it was.", "In our tests the cohesive energies of 22 transition metals missed by 0.4 eV per atom on average, and a compound carries its elements' errors in proportion.", "A label such as Pt1 counts that element's sites, in the structure's order.", "Our list of phases has no other structure of this formula, so none was compared.", "In an intermetallic compound, boride, carbide or silicide of a transition metal, the gap in r²SCAN can be too wide as well as too narrow."], "caution": "Some of these results are doubtful; see the notes after them.", "structure": {"cell": {"a": 4.521, "b": 9.077, "c": 6.426}, "sites": [["Y", "2a", 0, 0.1232, 0], ["Nb", "2a", 0, 0.6225, 0.0083], ["Pt", "2a", 0, 0.3892, 0.2689], ["Pt", "2a", 0, 0.8545, 0.2358], ["Sn", "2a", 0, 0.1292, 0.4931], ["Sn", "2a", 0, 0.6243, 0.5191]], "relaxed_in": "r²SCAN", "before_relaxation": {"source": "a calculated one from the Open Quantum Materials Database", "space_group": "Pmn2_1", "cell": {"a": 4.543, "b": 9.082, "c": 6.438}, "sites": [["Y", "2a", 0, 0.1243, 0], ["Nb", "2a", 0, 0.6225, 0.0051], ["Pt", "2a", 0, 0.3876, 0.2664], ["Pt", "2a", 0, 0.858, 0.2376], ["Sn", "2a", 0, 0.1269, 0.4921], ["Sn", "2a", 0, 0.6249, 0.518]]}}, "values": {"formation_energy_eV_per_atom": -0.944, "energy_above_hull_meV_per_atom": 0, "cohesive_energy_eV_per_atom": 5.68, "band_gap_eV": 0.68, "gap_is_direct": false, "least_direct_gap_eV": 1.05, "density_g_per_cm3": 10.19, "volume_Å3_per_atom": 21.97, "magnetic_order": "none", "formation_energy_with_spin_orbit_eV_per_atom": -0.938, "band_gap_with_spin_orbit_eV": 0.64, "least_direct_gap_with_spin_orbit_eV": 0.95, "dimensions_of_bonding": 3, "is_polar": true, "nearest_neighbours_Å": {"Nb–Pt": 2.56, "Pt–Sn": 2.67, "Y–Pt": 2.83}, "neighbours": {"Y": "4 Pt (2 at 2.83, 1 at 2.87 and 1 at 2.97 Å) and 6 Sn (1 at 3.17, 4 at 3.22 and 1 at 3.26 Å)", "Nb": "4 Pt (1 at 2.56, 1 at 2.70 and 2 at 2.74 Å) and 6 Sn at 3.14 to 3.28 Å", "Pt1": "4 Sn (1 at 2.67, 1 at 2.77 and 2 at 2.78 Å), 3 Nb (1 at 2.70 and 2 at 2.74 Å) and 1 Y at 2.97 Å", "Pt2": "1 Nb at 2.56 Å, 4 Sn (2 at 2.75, 1 at 2.77 and 1 at 2.99 Å) and 3 Y (2 at 2.83 and 1 at 2.87 Å)", "Sn1": "4 Pt (2 at 2.75, 1 at 2.77 and 1 at 2.99 Å), 4 Y (1 at 3.17, 2 at 3.22 and 1 at 3.26 Å) and 2 Nb at 3.19 Å", "Sn2": "4 Pt (1 at 2.67, 1 at 2.77 and 2 at 2.78 Å), 4 Nb (1 at 3.14, 2 at 3.18 and 1 at 3.28 Å) and 2 Y at 3.22 Å"}, "lowest_mixture_of_other_formulas": [{"formula": "YPtSn", "space_group": "P-62m", "share_of_atoms": 0.5, "formation_energy_eV_per_atom": -1.183, "structure_is_by_analogy": true}, {"formula": "Nb4Pt5Sn5", "space_group": "I-4", "share_of_atoms": 0.449, "formation_energy_eV_per_atom": -0.611, "structure_is_from": "OQMD"}, {"formula": "Nb3Pt", "space_group": "Pm-3n", "share_of_atoms": 0.026, "formation_energy_eV_per_atom": -0.457, "structure_is_from": "the Materials Project"}, {"formula": "Nb3Sn", "space_group": "Pm-3n", "share_of_atoms": 0.026, "formation_energy_eV_per_atom": -0.226, "structure_is_from": "the Materials Project"}], "energy_above_that_mixture_meV_per_atom": -61}, "notes_on_the_results": {"notes": ["With a gap as narrow as this crystal's, r²SCAN can put the wrong valley lowest, as it does in Ge.", "The formation energy is relative to hcp Y (ferromagnetic in r²SCAN, unlike the real metal; the moments lower it by about 40 meV per atom), bcc Nb, fcc Pt and grey Sn.", "The relaxed crystal is itself among the listed phases, one from OQMD.", "No moments survive from a start with parallel spins.", "The band gap is indirect, from the zone-boundary point k = (0, 0.5, 0) to the zone-boundary point k = (0.5, 0, 0). The least direct gap lies at Γ. Here k is in the reciprocal axes of the conventional cell."]}, "run_times": {"relaxation_and_ground_state": ["The learned potential PET-MAD, first guess at the structure, which DFT may not use (12 atoms): 15 s on 4 vCPUs (AMD EPYC).", "r²SCAN single point, 4 runs (12 atoms): from 15 s (48 k-points) to 33 s (140 k-points) on 4 vCPUs (AMD EPYC), summing to 1.7 min.", "r²SCAN relaxation (12 atoms, 80 k-points, 5 steps): 16 s on 16 vCPUs (AMD EPYC).", "r²SCAN single point with band energies (12 atoms, 96 k-points, bands at 115 k-points): 28 s on 16 vCPUs (AMD EPYC).", "r²SCAN single point with band energies, 2 runs (12 atoms, 96 k-points): 23 s (bands at 6 k-points) and 30 s (bands at 20 k-points) on 4 vCPUs (AMD EPYC).", "r²SCAN+SOC single point with band energies (12 atoms, 48 k-points, bands at 14 k-points): 30 s on 16 vCPUs (AMD EPYC).", "Together these used 31 vCPU-minutes."]}}